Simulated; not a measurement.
{"material": "amorphous Ta₄₇Ti₃₅La₁₈ oxide", "family": "optical oxide films and glasses", "design": {"base": "Ta", "second": "Ti", "second_percent": 35, "third": "La", "third_percent": 18, "fourth": null, "fourth_percent": 0}, "nominal_atomic_percent": {"La": 5.72, "O": 68.2, "Ta": 14.94, "Ti": 11.13}, "method": "One cell of this glass, which learned potentials quenched from the melt and DFT then relaxed. One cell's values scatter about the glass's. Springs kept the hot anions from pairing. So fast a quench leaves more disorder than a real glass has, and the composition may really crystallise or unmix. VASP then calculated the cells in r²SCAN+rVV10 at one k-point, without spin. A cell counts as relaxed if no force is over 0.15 eV/Å. A learned potential proposes how the ions follow a strain or a field, and directions in which it slides are pinned. That can leave one cell's modulus a fifth too high. The moduli are Voigt's averages, an upper bound. Neighbours are counted within 1.32 times the cation's usual distance to its three nearest anions, and their means are over the cations. The mean bond length averages each kind of bond's median. The formation energy is from the elements' crystals and molecules, whose runs had their own cutoff and k-meshes, with no correction. The electrons' responses are plain r²SCAN's. The spectrum is of independent electrons on a finer mesh, with the empty bands raised by HSE06's shift. Tauc's line is fitted where α is 30,000 to 200,000 per cm, and no gap is given where it ends well below the cells' lowest transitions. The index is at 633 nm, from ε∞ in a finite field, with that spectrum's dispersion.", "check_against_measurements": {"summary": "Against measurements on dense films and bulk glasses of oxides and oxynitrides, this method's mean error, and its root-mean-square error in a change, were: density 1% low and 5% (45 cases); Young's modulus 18% low and 21% (29 cases); index 1% high and 3% (34 cases); dielectric constant κ 3% low and 37% (76 cases); Tauc gap 13% low and 23% (31 cases, and 1 with no value). Over amorphous materials of all sorts, they were 1% high and 2% for 50 bond lengths, and 1% high and 13% for 53 coordination numbers. No formation energy or thermal conductivity was compared.", "properties": {"density": {"bar": "met", "least_change_taken_as_resolved": "12%"}, "Young's modulus": {"bar": "missed, with an error in a change of 21% (23% among films), against a bar of 11% and 64% for predicting no change", "least_change_taken_as_resolved": "26%"}, "refractive index": {"bar": "missed, with an error in a change of 4.1% among films, against a bar of 3.5% and 19% for predicting no change", "least_change_taken_as_resolved": "7%"}, "dielectric constant κ": {"bar": "missed, with an error in a change of 37% (45% among films), against a bar of 15% and 90% for predicting no change", "least_change_taken_as_resolved": "57%"}, "Tauc gap": {"bar": "missed, with an error in a change of 23%, against a bar of 9% and 39% for predicting no change", "least_change_taken_as_resolved": "26%"}, "mean bond length": {"bar": "missed, with an error in a change of 2.7% among films, against a bar of 2% and 22% for predicting no change", "least_change_taken_as_resolved": "4%"}, "mean coordination number": {"bar": "missed, with an error in a change of 13% (15% among films), against a bar of 10% and 69% for predicting no change", "least_change_taken_as_resolved": "17%"}}}, "atoms_in_the_cell": {"La": 6, "O": 66, "Ta": 14, "Ti": 11}, "density_g_per_cm3": 6.1, "youngs_modulus_gpa": 78.62, "mean_coordination": 5.774, "mean_bond_length_angstrom": 2.079, "formation_energy_ev_per_atom": -3.263, "bulk_modulus_gpa": 66.429, "shear_modulus_gpa": 30.175, "failures": [], "structure_from_the_learned_potential": {"cubic_cell_side_angstrom": 11.074, "positions_angstrom": {"La": [[5.195, 2.595, 5.767], [8.805, 6.437, 1.226], [5.564, 8.418, 5.379], [1.182, 8.021, 5.389], [1.983, 3.0, 3.904], [8.622, 3.007, 4.273]], "O": [[5.503, 7.129, 3.353], [7.478, 6.168, 8.443], [6.385, 5.791, 1.068], [3.997, 10.035, 7.468], [9.356, 6.908, 10.033], [1.092, 5.673, 3.205], [9.547, 8.663, 1.637], [10.76, 5.04, 0.468], [10.883, 10.78, 1.258], [8.307, 3.569, 0.211], [10.747, 5.054, 8.578], [2.359, 9.073, 9.388], [7.729, 8.748, 10.737], [3.366, 7.283, 5.309], [9.034, 0.909, 5.973], [5.413, 6.026, 6.453], [8.987, 4.449, 6.544], [1.937, 3.74, 1.534], [9.696, 2.309, 9.701], [0.901, 1.023, 3.64], [4.429, 3.229, 1.156], [5.005, 4.687, 10.216], [6.222, 2.445, 10.446], [5.18, 1.555, 7.972], [7.661, 0.858, 8.675], [10.453, 6.506, 5.814], [1.999, 5.579, 10.233], [7.632, 6.978, 5.84], [9.311, 9.021, 4.647], [10.372, 0.135, 8.352], [4.118, 1.721, 3.901], [0.419, 2.863, 7.513], [8.934, 6.073, 3.426], [2.797, 0.942, 0.897], [6.813, 9.849, 3.631], [2.406, 9.506, 1.078], [10.988, 3.641, 5.002], [3.634, 4.294, 5.067], [5.241, 0.359, 1.643], [9.069, 0.672, 3.389], [0.916, 9.683, 6.866], [1.595, 5.524, 6.525], [4.298, 10.072, 4.351], [0.877, 2.59, 10.538], [3.304, 6.296, 1.606], [10.33, 2.682, 1.94], [4.492, 10.441, 10.043], [6.121, 8.524, 8.475], [8.982, 9.023, 8.009], [0.442, 7.645, 8.535], [6.913, 3.283, 2.48], [0.832, 8.703, 3.222], [1.667, 0.424, 8.922], [3.562, 7.116, 8.023], [4.955, 8.905, 1.316], [3.794, 4.511, 8.005], [3.461, 2.294, 9.576], [6.376, 3.808, 7.814], [6.849, 4.12, 5.192], [4.476, 7.336, 10.375], [6.686, 1.173, 4.575], [2.957, 1.56, 6.578], [10.593, 9.443, 10.334], [7.335, 10.089, 6.272], [8.369, 0.467, 0.323], [0.641, 7.248, 0.679]], "Ta": [[4.248, 8.821, 8.976], [3.436, 0.737, 8.076], [7.904, 7.902, 9.021], [5.306, 0.283, 3.523], [6.188, 3.785, 0.917], [0.671, 9.583, 8.68], [7.201, 5.227, 6.735], [0.67, 9.019, 1.468], [1.51, 5.603, 1.487], [8.616, 10.953, 7.431], [3.666, 5.817, 9.476], [5.001, 7.098, 1.636], [3.527, 5.687, 6.278], [10.938, 4.606, 6.62]], "Ti": [[9.153, 9.812, 0.316], [3.998, 10.455, 0.733], [0.265, 1.772, 8.873], [7.997, 1.776, 10.271], [8.172, 10.534, 4.557], [9.096, 7.188, 4.814], [10.642, 0.946, 2.557], [2.792, 2.527, 0.272], [10.284, 3.298, 0.229], [0.027, 6.343, 9.693], [5.159, 3.158, 9.011]]}}, "structure_relaxed_by_dft": {"cubic_cell_side_angstrom": 11.045, "positions_angstrom": {"La": [[5.249, 2.555, 5.762], [8.746, 6.495, 1.238], [5.549, 8.402, 5.446], [1.153, 7.969, 5.16], [2.058, 2.833, 4.045], [8.639, 3.018, 4.239]], "O": [[5.493, 7.141, 3.399], [7.44, 6.083, 8.495], [6.356, 5.809, 1.106], [4.022, 10.012, 7.408], [9.336, 6.88, 10.01], [0.977, 5.928, 3.24], [9.507, 8.714, 1.604], [10.692, 5.046, 0.542], [10.863, 10.84, 1.122], [8.227, 3.612, 0.17], [10.751, 4.993, 8.602], [2.351, 9.079, 9.241], [7.685, 8.707, 10.68], [3.342, 7.278, 5.333], [9.119, 0.824, 5.914], [5.408, 6.008, 6.475], [8.967, 4.405, 6.57], [1.89, 3.744, 1.689], [9.642, 2.342, 9.663], [0.887, 0.979, 3.586], [4.378, 3.287, 1.125], [5.054, 4.718, 10.177], [6.157, 2.441, 10.421], [5.126, 1.549, 7.956], [7.626, 0.907, 8.562], [10.431, 6.447, 5.81], [2.012, 5.503, 10.319], [7.643, 6.958, 5.925], [9.347, 8.908, 4.601], [10.325, 0.128, 8.389], [4.188, 1.692, 3.877], [0.444, 2.826, 7.514], [8.859, 5.971, 3.436], [2.817, 0.986, 0.963], [6.851, 9.794, 3.594], [2.428, 9.512, 0.89], [10.984, 3.601, 5.009], [3.686, 4.273, 5.085], [5.312, 0.415, 1.607], [9.051, 0.609, 3.334], [0.805, 9.579, 6.761], [1.594, 5.472, 6.517], [4.333, 10.044, 4.315], [0.836, 2.596, 10.571], [3.267, 6.313, 1.691], [10.192, 2.685, 1.946], [4.5, 10.402, 10.01], [6.106, 8.47, 8.38], [9.004, 8.986, 8.008], [0.454, 7.585, 8.556], [6.894, 3.254, 2.466], [0.867, 8.877, 3.084], [1.638, 0.413, 8.852], [3.559, 7.071, 8.031], [4.932, 8.93, 1.371], [3.762, 4.483, 8.025], [3.41, 2.268, 9.577], [6.343, 3.748, 7.794], [6.848, 4.115, 5.178], [4.435, 7.362, 10.385], [6.734, 1.146, 4.581], [2.936, 1.545, 6.489], [10.59, 9.379, 10.313], [7.362, 10.009, 6.233], [8.297, 0.485, 0.257], [0.646, 7.243, 0.645]], "Ta": [[4.23, 8.794, 8.947], [3.402, 0.719, 8.012], [7.866, 7.848, 8.974], [5.387, 0.254, 3.485], [6.177, 3.803, 0.912], [0.621, 9.534, 8.579], [7.169, 5.182, 6.763], [0.69, 9.069, 1.304], [1.469, 5.614, 1.559], [8.624, 10.907, 7.396], [3.654, 5.802, 9.506], [4.966, 7.113, 1.684], [3.511, 5.668, 6.297], [10.909, 4.57, 6.639]], "Ti": [[9.102, 9.814, 0.254], [4.031, 10.486, 0.729], [0.267, 1.778, 8.903], [7.921, 1.794, 10.174], [8.229, 10.438, 4.527], [9.057, 7.096, 4.826], [10.599, 0.939, 2.495], [2.753, 2.571, 0.332], [10.19, 3.316, 0.241], [0.035, 6.304, 9.72], [5.07, 3.153, 8.998]]}}, "run_times": ["melt and quench on the learned potential PET-MAD-S 1.6 (with VASP's single points, to correct its pressure), 6 runs (97 to 104 atoms): 7,030 to 12,068 s each on 4 vCPUs (AMD EPYC, Intel Xeon).", "r²SCAN+rVV10 relaxation in VASP, 6 runs (97 to 104 atoms): 519 to 5,368 s each on 16 vCPUs (AMD EPYC, Intel Xeon).", "r²SCAN response to a field in VASP, 4 runs (97 to 104 atoms): 2,402 to 3,969 s each on 16 vCPUs (AMD EPYC).", "r²SCAN+rVV10 force constants in VASP, 4 runs (97 to 104 atoms): 680 to 1,112 s each on 16 vCPUs (AMD EPYC, Intel Xeon).", "r²SCAN+rVV10 elastic constants in VASP, 6 runs (97 to 104 atoms): 1,180 to 3,458 s each on 16 vCPUs (AMD EPYC).", "HSE06 levels in VASP, 4 runs (97 to 104 atoms): 374 to 431 s each on 16 vCPUs (AMD EPYC).", "r²SCAN optical spectrum in VASP, 4 runs (97 to 104 atoms): 831 to 1,549 s each on 16 vCPUs (AMD EPYC, Intel Xeon)."]}